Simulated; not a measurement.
{"formula": "MnPt3Zn2", "space_group": "P4/mmm", "property": "plasma frequency and Fermi velocity", "method": {"name": "r²SCAN", "program": "The DFT code and BoltzTraP2 26.3.1", "known_error": "In our tests on 28 metals, its plasma frequencies missed the measured ones by 13% in the median and were mostly too high, most of all in the magnets Fe and FeSn, at 1.7 and 2.6 times the measured."}, "notes": ["BoltzTraP2 interpolated the bands from 126 irreducible k-points. The sums over the Fermi surface are at 300 K, without spin–orbit coupling. The plasma frequency is Drude's, unscreened. All electrons are taken to have one mean free path λ, which isn't calculated. Correlations that make electrons heavier are left out.", "These are the figures of the magnetic order that is given, and can change much with that order.", "The remaining notes are on the crystal's structure and ground state.", "r²SCAN can give a metal moments that are too large, or that the real one lacks, and can choose the wrong order."], "values": {"plasma_frequency_eV": 4.51, "rms_fermi_velocity_1e5_m_per_s": 6.85, "resistivity_times_mean_free_path_1e-16_ohm_m2": 17.7, "lowest_plasma_frequency_eV": 4.05, "highest_plasma_frequency_eV": 5.32, "resistivity_times_mean_free_path_along_best_axis_1e-16_ohm_m2": 13.4, "resistivity_times_mean_free_path_along_worst_axis_1e-16_ohm_m2": 21.1}, "structure": {"cell": {"a": 2.858, "c": 10.532}, "sites": [["Mn", "1a", 0, 0, 0], ["Pt", "1d", 0.5, 0.5, 0.5], ["Pt", "2h", 0.5, 0.5, 0.172], ["Zn", "2g", 0, 0, 0.3363]], "relaxed_in": "r²SCAN", "starting_structure": "a calculated one from the Alexandria database"}, "ground_state": {"method": "r²SCAN", "program": "dft", "energy_above_hull_meV_per_atom": 2, "magnetic_order": "antiferromagnetic"}, "notes_on_the_results": {"notes": ["The plasma frequency is 4.05 eV in the ab plane and 5.32 along c, with a root mean square of 4.51. On their own k-mesh, these sums have 0.24 states per eV and atom at the Fermi level.", "The resistivity times λ is 21.1 × 10⁻¹⁶ Ω m² in the ab plane and 13.4 along c, with a harmonic mean of 17.7."]}, "run_times": {"this_property": ["r²SCAN single point with band energies, 3 runs (12 atoms, 486 k-points, spin-polarised): from 13 s (bands at 50 k-points) to 38 s (bands at 320 k-points) on 16 vCPUs (AMD EPYC), summing to 70 s.", "BoltzTraP2, band interpolation and Boltzmann transport, 2 runs (12 atoms, 14 bands): 20 s (126 irreducible k-points) and 21 s (50 irreducible k-points) on 4 vCPUs (AMD EPYC).", "Together these used 21 vCPU-minutes."]}}